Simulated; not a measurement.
{"formula": "W2O3(PO4)2", "space_group": "P2_1/m", "property": "effective masses", "method": {"name": "r²SCAN without spin–orbit coupling or phonons, as the bare bands' conductivity masses, averaged over each edge's carriers at 300 K", "program": "The DFT code and BoltzTraP2 26.3.1"}, "notes": ["A carrier's mass is the harmonic mean over directions.", "The distance to the next band is the least at one k-point, among the states within 0.1 eV of the edge.", "A density-of-states mass gives the effective density of states at 300 K, and can lie under the conductivity mass where a band isn't parabolic.", "Values are capped at 50 mₑ. A heavier mass is only rough, and the interpolation's noise can make it far too light.", "Coordinates of k are in the reciprocal axes of the conventional cell.", "The remaining notes are on the crystal's structure and ground state.", "The gap in r²SCAN is typically 20 to 30% too narrow, by our tests."], "caution": "Some of these results are doubtful; see the notes after them.", "structure": {"cell": {"a": 7.845, "b": 12.541, "c": 7.853, "beta": 92.47}, "sites": [["W", "2e", 0.3601, 0.25, 0.6989], ["W", "2e", 0.6353, 0.25, 0.3086], ["W", "4f", 0.1535, 0.0032, 0.1905], ["P", "2e", 0.0729, 0.25, 0.3464], ["P", "2e", 0.7503, 0.25, 0.8952], ["P", "4f", 0.2513, 0.0044, 0.6154], ["O", "2a", 0, 0, 0], ["O", "2e", 0.2069, 0.25, 0.8434], ["O", "2e", 0.2082, 0.25, 0.4938], ["O", "2e", 0.4496, 0.25, 0.1901], ["O", "2e", 0.5551, 0.25, 0.852], ["O", "2e", 0.5603, 0.25, 0.5176], ["O", "2e", 0.7782, 0.25, 0.0857], ["O", "2e", 0.8964, 0.25, 0.4127], ["O", "4f", 0.0742, 0.0267, 0.6691], ["O", "4f", 0.1044, 0.1514, 0.2346], ["O", "4f", 0.1692, 0.6523, 0.1869], ["O", "4f", 0.2617, 0.5043, 0.42], ["O", "4f", 0.3312, 0.5952, 0.6976], ["O", "4f", 0.3332, 0.0252, 0.0855], ["O", "4f", 0.3729, 0.0977, 0.6686]], "relaxed_in": "r²SCAN", "starting_structure": "a calculated one from the Materials Project"}, "values": {"electron_mass_mₑ": 9.5, "electron_masses_by_direction_mₑ": {"along b": 3.7, "at 11° from [101]": 26, "at 11° from [10−1]": "over 50"}, "electron_density_of_states_mass_mₑ": 9.6, "effective_density_of_conduction_states_at_300_K_per_cm3": 7.5e+20, "conduction_bottom_at": "zone-boundary point k = (0.5, 0, 0)", "distance_to_the_next_conduction_band_eV": 0.0, "hole_mass_mₑ": 7.2, "hole_masses_by_direction_mₑ": {"at 2° from [10−1]": 5.3, "along b": 7.3, "at 2° from [101]": 11}, "hole_density_of_states_mass_mₑ": 6.3, "effective_density_of_valence_states_at_300_K_per_cm3": 3.9e+20, "valence_top_at": "zone-boundary point k = (0, 0, 0.5)", "distance_to_the_next_valence_band_eV": 0.0}, "ground_state": {"method": "r²SCAN", "program": "dft", "energy_above_hull_meV_per_atom": 5, "magnetic_order": "none"}, "notes_on_the_results": {"notes": ["Electrons, whose edge lies at the zone-boundary point k = (0.5, 0, 0): 3.70 mₑ along b, 26.1 at 11° from [101] and 150 at 11° from [10−1], with a harmonic mean of 9.52. Their density-of-states mass, with all bands and valleys, is 9.64 mₑ. At the edge's own wavevector, the next band lies 0.17 eV higher. Among the states within 0.1 eV of the edge, that vertical distance falls to zero.", "The remaining notes are on the crystal's structure and ground state.", "The crystal's relaxation began in space group P2_1 with 60 atoms in the primitive cell, and ended within 0.03 Å of the higher symmetry of space group P2_1/m.", "The crystal lies 5 meV per atom above another structure of this formula, one from the Materials Project in space group Pnma."], "on_the_method": {"known_error": "We have no test on bands as narrow as its electrons' and holes', whose masses depend strongly on the functional, and whose real carriers often hop as small polarons."}}, "run_times": {"this_property": ["r²SCAN single point with band energies, 5 runs (60 atoms, 16 k-points): from 31 s (bands at 26 k-points) to 7.3 min (bands at 320 k-points) on 16 vCPUs (AMD EPYC), summing to 19 min.", "BoltzTraP2, band interpolation and Boltzmann transport (60 atoms, 14 bands, 351 irreducible k-points): 7 s on 4 vCPUs (AMD EPYC).", "Together these used 5.1 vCPU-hours."]}}